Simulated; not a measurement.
{"formula": "Ge", "space_group": "Fd-3m", "property": "Seebeck coefficient against doping and temperature", "of": {"carriers": "electrons"}, "method": {"name": "Boltzmann equation at a constant relaxation time, on r²SCAN's bands with spin–orbit coupling", "program": "The DFT code and BoltzTraP2 26.3.1", "known_error": "In our tests on 18 doped crystals with gaps under 1 eV in r²SCAN, it missed 76 measured coefficients by 24 μV/K in the median, and nine in ten by under 100."}, "notes": ["The undoped values hang on the gap, and the coefficient above all on the assumption that electrons and holes have the same relaxation time. At 300 K they hold only for a perfect crystal, since a real one's defects can outnumber so few carriers.", "Each mass is that of one parabolic band with as many electrons and the same conductivity or Seebeck coefficient. Those are of the electrons alone, and count the undoped crystal's own among them.", "While one sign of carrier conducts, the coefficient depends on how the relaxation time changes with energy, and not on its length. The second set of values has scattering in proportion to the density of states, which in doped crystals missed measurements by more, nearly always falling short, and sometimes had the wrong sign.", "Doping only moves the Fermi level in the static crystal's bands, which is crude at 10²¹ per cm³. Phonon drag and polarons are left out, and whether the crystal can be so doped or so heated isn't calculated."], "caution": "Some of these results are doubtful; see the notes after them.", "structure": {"origin_choice": 2, "cell": {"a": 5.673}, "sites": [["Ge", "8a", 0.125, 0.125, 0.125]], "relaxed_in": "r²SCAN", "starting_structure": "a measured one from the Crystallography Open Database"}, "values": {"net_doping_per_cm3": [1e+18, 1e+19, 1e+20, 1e+21], "seebeck_coefficient_microvolt_per_K": {"300 K": [-370, -213, -75, null], "600 K": [-333, -303, -136, null], "900 K": [-181, -283, -188, -88]}, "seebeck_coefficient_with_scattering_by_density_of_states_microvolt_per_K": {"300 K": [-116, 29, -40, null], "600 K": [-221, -93, -48, null], "900 K": [-158, -145, -65, 1]}, "conductivity_over_relaxation_time_1e18_per_ohm_m_s": {"300 K": [0.29, 2.5, 22, null], "600 K": [0.42, 2.3, 21, null], "900 K": [1.8, 2.9, 20, 140]}, "undoped_seebeck_coefficient_microvolt_per_K": {"300 K": -354, "600 K": -207, "900 K": -158}, "undoped_seebeck_coefficient_with_scattering_by_density_of_states_microvolt_per_K": {"300 K": -473, "600 K": -236, "900 K": -156}, "undoped_conductivity_over_relaxation_time_1e18_per_ohm_m_s": {"300 K": 0.0045, "600 K": 0.3, "900 K": 1.7}, "undoped_carriers_of_each_sign_per_cm3": {"300 K": 1.1e+16, "600 K": 9e+17, "900 K": 5.5e+18}, "fermi_level_above_the_conduction_band_bottom_eV": {"300 K": [0.01, 0.07, 0.2, null], "600 K": [-0.09, 0.01, 0.18, null], "900 K": [-0.11, -0.05, 0.14, 0.5]}, "conductivity_mass_in_electron_masses": {"300 K": [0.096, 0.11, 0.13, null], "600 K": [0.12, 0.12, 0.13, null], "900 K": [0.13, 0.13, 0.14, 0.19]}, "seebeck_mass_in_electron_masses": {"300 K": [0.38, 0.5, 0.56, null], "600 K": [0.52, 0.54, 0.58, null], "900 K": [0.59, 0.59, 0.63, 1.0]}, "highest_power_factor_over_relaxation_time_1e10_W_per_m_K2_s": {"300 K": 14, "600 K": 52, "900 K": 110}, "doping_at_that_power_factor_per_cm3": {"300 K": 4e+19, "600 K": 9e+20, "900 K": 1e+21}, "seebeck_coefficient_at_that_power_factor_microvolt_per_K": {"300 K": -127, "600 K": -62, "900 K": -88}, "with_a_coefficient_of_at_least_100_microvolt_per_K": {"highest_power_factor_over_relaxation_time_1e10_W_per_m_K2_s": {"600 K": 40, "900 K": 100}, "doping_at_that_power_factor_per_cm3": {"600 K": 1e+20, "900 K": 6e+20}, "seebeck_coefficient_at_that_power_factor_microvolt_per_K": {"600 K": -125, "900 K": -101}}, "gap_of_these_bands_eV": 0.28}, "ground_state": {"method": "r²SCAN", "program": "dft", "energy_above_hull_meV_per_atom": 0, "magnetic_order": "none"}, "notes_on_the_results": {"notes": ["The undoped crystal's own electrons and holes change the coefficient by 10 μV/K or more up to 10¹⁸ per cm³ at 600 K and up to 10¹⁹ at 900 K, and the second set's often at heavier doping and lower temperature too. Those values hang on the gap, and on giving electrons and holes the same relaxation time. r²SCAN usually makes a gap too narrow. HSE06 gives these bands a gap of 0.69 eV.", "The bands have a gap of 0.28 eV, against a gap of 0.37 eV without spin–orbit coupling.", "Within 0.3 eV of their bottom, the conduction bands have minima at Γ (one valley) and at L (4 valleys, 0.07 eV higher). Valleys with a barrier of under 15 meV between them count as one. Where two bands cross, the interpolation can make the crossing look like a valley.", "The sums count the calculated bands' states within 1.2 eV of the band edges, with BoltzTraP2's limit on the Fermi function's argument (fd._FD_XMAX) set to 60. For the second set, our script finds the mean squared velocity at each energy in bins of 0.005 meV, on up to eight randomly shifted k-meshes.", "BoltzTraP2 interpolated the bands from 198 k-points that symmetry leaves distinct, and misses further points near the edges by about 1 meV. As a check, the sums were repeated with those further points in the interpolation, and on a coarser mesh of the interpolated bands, each time with other random shifts. That changes the given tables of Seebeck coefficients and conductivities by 3% or less, with a coefficient's size taken as at least 86 μV/K and at most 500.", "A null Seebeck coefficient at one doping is where the Fermi level would lie over 0.5 eV beyond the gap, which wasn't calculated.", "The highest power factor is sought among the dopings of 10¹⁷ to 10²¹ per cm³ that give the coefficient the carriers' own sign, and leave the Fermi level within 0.5 eV of the gap. At 600 and 900 K it is still rising at one of those limits. At 600 and 900 K its coefficient is under 100 μV/K in size, so the carriers' own conduction of heat would leave a poor thermoelectric.", "The remaining notes are on the crystal's structure and ground state.", "In r²SCAN, a gap as narrow as this crystal's is often half the real one, or less."]}, "run_times": {"this_property": ["r²SCAN+SOC single point with band energies, 4 runs (2 atoms, 7×7×7 k-mesh): from 6 s (bands at 49 k-points) to 11 s (bands at 35 k-points) on 4 vCPUs, summing to 35 s.", "BoltzTraP2, band interpolation and Boltzmann transport, 3 runs (2 atoms, 5 bands): from 28 s to 48 s (both of those: 198 irreducible k-points) on 4 vCPUs (AMD EPYC), summing to 1.8 min.", "BoltzTraP2, band interpolation and search for valleys (2 atoms, 5 bands, 198 irreducible k-points): 23 s on 4 vCPUs (AMD EPYC).", "Together these used 11 vCPU-minutes."]}}